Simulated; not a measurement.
{"formula": "Y4RuIn", "space_group": "F-43m", "property": "orbital make-up of the electronic states", "method": {"name": "r²SCAN, with Löwdin's projections of the states", "program": "our DFT code", "known_error": "In our tests on 61 crystals, our DFT code and VASP agreed within 0.05 eV on a centre and 1 point on a share nine times in ten, but another choice of orbitals often changes a share by 10 to 60% of itself, and typically moves a centre by 0.1 eV, or by 0.3 for an early metal's d and 0.7 for a metal's p."}, "notes": ["Our DFT code projects the states on free atoms' orbitals, made orthogonal by Löwdin's method, and our own script averages over energy, so counts and shares are approximate.", "A shell's centre is the mean energy of the middle 80% of its filled states, over all its element's atoms, and its marks are the means around their 10% and 90% points. Its count includes its share of the bonds, so a formally empty shell has one too.", "Energies are from the Fermi level, and states are counted down to −12 eV, or −17 for Y 4d, In 5s and In 5p. A shell may have gaps between its marks, so its centre is a mean and needn't be a level. Weight in a distant band can pull a mark far out, and the centre too.", "Densities of states are of both spins, and are converged to about 5%, except beside narrow peaks and in dips. Those at the Fermi level are averaged over about 0.1 eV, so beside a steep edge they take in its tail.", "The rest of the states lies in shells that aren't named, such as most elements' outer s, or in no orbital, as between the atoms. Most metals' empty p shells aren't projected on, so their neighbours' counts and shares take in part of that weight.", "The d shell of Y is wide enough to take in part of the neighbours' states, so its weight in the filled states and at the Fermi level can be too high.", "These states are calculated without spin–orbit coupling, which would split In 5p."], "values": {"filled_shells": {"Y 4d": {"electrons_per_atom": 2.0, "centre_eV": -1.42, "lower_mark_eV": -3.0, "upper_mark_eV": -0.2}, "Ru 4d": {"electrons_per_atom": 7.6, "centre_eV": -1.87, "lower_mark_eV": -2.5, "upper_mark_eV": -1.0}, "In 5s": {"electrons_per_atom": 1.1, "centre_eV": -5.65, "lower_mark_eV": -7.6, "upper_mark_eV": -2.9}, "In 5p": {"electrons_per_atom": 2.4, "centre_eV": -2.0, "lower_mark_eV": -5.1, "upper_mark_eV": -0.4}}, "states_at_the_fermi_level_per_eV_per_atom": 0.74, "mean_states_per_eV_per_atom_in_ranges_from_the_fermi_level": {"−1.5 to 0 eV": 0.86, "−0.3 to 0 eV": 0.99, "0 to 0.3 eV": 0.59, "0 to 1.5 eV": 0.82}, "shares_at_the_fermi_level_percent": {"Y 4d": 66, "In 5p": 9, "Ru 4d": 9, "the rest": 15}, "states_at_the_fermi_level_per_eV_per_atom_of_its_element": {"Y 4d": 0.74, "Ru 4d": 0.41, "In 5s": 0.01, "In 5p": 0.41}}, "structure": {"cell": {"a": 13.652}, "sites": [["Y", "16e", 0.0978, 0.0978, 0.0978], ["Y", "24f", 0.3084, 0, 0], ["Y", "24g", 0.5579, 0.25, 0.25], ["Ru", "16e", 0.8885, 0.8885, 0.8885], ["In", "16e", 0.3324, 0.3324, 0.3324]], "relaxed_in": "r²SCAN", "starting_structure": "a calculated one from the Alexandria database"}, "ground_state": {"method": "r²SCAN", "program": "our DFT code", "energy_above_hull_meV_per_atom": 6, "magnetic_order": "none"}, "notes_on_the_results": {"notes": ["Within 1.5 eV of the Fermi level the density of states, per eV and atom and averaged over about 0.1 eV, is highest (1.43) at +0.95 eV. It stays above half of that from +0.68 to +1.23 eV. Within 1.5 eV of the Fermi level it is lowest (0.32) at +1.35 eV."]}, "run_times": {"this_property": ["Our DFT code, r²SCAN single point with density of states (24 atoms, 5×5×5 k-mesh, 9×9×9 k-mesh for the density of states): 73 s on 16 vCPUs (AMD EPYC)."]}}